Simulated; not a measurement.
{"formula": "SrCa2S3", "space_group": "Immm", "property": "electronic permittivity and Born charges", "method": {"name": "HSE06 perturbation theory, with the ions held, on the structure from r²SCAN", "program": "dft", "known_error": "In our tests of HSE06 on 19 crystals without moments, the electronic permittivity was typically 2% from the measured one, and at worst 35% too low."}, "notes": ["The indices and the reflectance, at normal incidence, hold well below the gap and above the vibrations, and the polarisability is by Clausius and Mossotti's relation. A single permittivity is a mean over directions, and the single index and the reflectance follow from the mean electronic permittivity. The principal indices are listed lowest first, and the birefringence is their spread.", "Tensors have x along a and y in the plane of a and b, and a Born tensor is that of the atom at its site's listed position, with a row for each direction of the field. An element's sites are numbered in the structure's order.", "The structure's stability wasn't tested in HSE06.", "The remaining notes are on the crystal's structure and ground state.", "The gap in r²SCAN is typically 20 to 30% too narrow, by our tests."], "caution": "Some of these results are doubtful; see the notes after them.", "structure": {"cell": {"a": 4.104, "b": 5.835, "c": 12.338}, "sites": [["Sr", "2a", 0, 0, 0], ["Ca", "4i", 0, 0, 0.3333], ["S", "2d", 0.5, 0, 0.5], ["S", "4j", 0.5, 0, 0.1744]], "relaxed_in": "r²SCAN", "starting_structure": "a calculated one from the Alexandria database"}, "values": {"electronic_permittivity": 4.36, "refractive_index": 2.09, "principal_refractive_indices": [2.088, 2.088, 2.089], "birefringence": 0.001, "reflectance_below_the_gap": 0.124, "electronic_polarisability_Å3_per_formula_unit": 18.6, "electronic_permittivity_tensor": [[4.36, 0, 0], [0, 4.36, 0], [0, 0, 4.36]], "born_charges_e": [{"site": "Sr", "mean": 2.36, "tensor": [[2.29, 0, 0], [0, 2.36, 0], [0, 0, 2.43]]}, {"site": "Ca", "mean": 2.32, "tensor": [[2.36, 0, 0], [0, 2.31, 0], [0, 0, 2.29]]}, {"site": "S1", "mean": -2.34, "tensor": [[-2.36, 0, 0], [0, -2.33, 0], [0, 0, -2.34]]}, {"site": "S2", "mean": -2.33, "tensor": [[-2.32, 0, 0], [0, -2.32, 0], [0, 0, -2.33]]}]}, "ground_state": {"method": "r²SCAN", "program": "dft", "energy_above_hull_meV_per_atom": 18, "magnetic_order": "none"}, "notes_on_the_results": {"notes": ["Those differ slightly, which adds to the error of any difference between the runs, and can by itself fail a check.", "The field's first k-mesh was too coarse, so HSE06's response is from a finer one.", "The remaining notes are on the crystal's structure and ground state.", "Another structure of this formula, one from OQMD in space group P-3m1, lies 6 meV per atom below the crystal."]}, "run_times": {"this_property": ["HSE06 single point (6 atoms, 16 k-points): 7 s on 16 vCPUs (Intel Xeon).", "HSE06 DFPT permittivity and Born charges with their ground state (6 atoms, 16 k-points): 1.7 min on 16 vCPUs (Intel Xeon).", "HSE06 DFPT permittivity and Born charges with their ground state (6 atoms, 72 k-points, further k-points of its own for the field's response): 84 s on 16 vCPUs (Intel Xeon).", "Together these used 52 vCPU-minutes."]}}